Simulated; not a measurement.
{"formula": "NbN", "space_group": "P6_3/mmc", "property": "Raman spectrum", "method": {"name": "harmonic modes at Γ, from force constants by perturbation theory in r²SCAN", "program": "The DFT code, with our own scripts for the modes and their symmetries", "known_error": "In our tests on 8 metals, half of 23 measured Raman lines were met within 2.1%, but three were 13 to 15% off."}, "notes": ["Only a few kinds of bond are examined in naming a mode's motion, so it may also stretch others.", "The lines' areas aren't calculated.", "The k-points can move a metal's low modes far: in our tests a denser mesh raised one by half in one metal, and made a large imaginary one real in another."], "caution": "Some of these results are doubtful; see the notes after them.", "structure": {"cell": {"a": 3.047, "c": 10.811}, "sites": [["Nb", "4f", "1/3", "2/3", 0.6203], ["N", "2a", 0, 0, 0], ["N", "2c", "1/3", "2/3", 0.25]], "relaxed_in": "r²SCAN", "starting_structure": "a calculated one from the Materials Project"}, "values": {"lines_allowed_by_symmetry": 4, "strongest_line_cm-1": null, "strongest_line_percent_of_area": null, "strongest_line_efficiency_1e-9_per_cm_per_sr": null, "total_efficiency_1e-9_per_cm_per_sr": null, "lines": [{"frequency_cm-1": 119, "symmetry": "E2g", "kinetic_energy_and_motion": "Nb 96%"}, {"frequency_cm-1": 176, "symmetry": "E1g", "kinetic_energy_and_motion": "Nb 100%"}, {"frequency_cm-1": 290, "symmetry": "A1g", "kinetic_energy_and_motion": "Nb 100%"}, {"frequency_cm-1": 434, "symmetry": "E2g", "kinetic_energy_and_motion": "N 96%; stretches Nb–N"}], "optical_modes_by_where_symmetry_allows_them": {"Raman": "A1g + E1g + 2E2g", "infrared": "2A2u + 2E1u", "neither Raman nor infrared": "2B1g + 2B2u + 2E2u"}}, "ground_state": {"method": "r²SCAN", "program": "dft", "energy_above_hull_meV_per_atom": 246, "magnetic_order": "none"}, "notes_on_the_results": {"notes": ["In r²SCAN the crystal has no gap, so any laser would be in resonance.", "Its harmonic spectrum, by frozen waves, has a mode of 203i cm⁻¹ at L, so the crystal may distort at 0 K, and all of this is for the undistorted structure.", "The remaining notes are on the crystal's structure and ground state.", "The crystal lies 246 meV per atom above another structure of this formula, one built by analogy with a form of TaN, in space group P-62m.", "Another structure of this formula, one from the Materials Project in space group P-6m2, lies 240 meV per atom below the crystal."]}, "run_times": {"this_property": ["r²SCAN DFPT Γ-point phonons with their ground state (8 atoms, 1,280 k-points): 2.5 min on 16 vCPUs (Intel Xeon)."]}}